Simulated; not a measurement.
{"material": "Mg₂Au on 6H-SiC(000-1)", "family": "contacts to silicon carbide", "design": {"semiconductor": "6H-SiC", "face": "(000-1)", "contact": "Mg2Au"}, "name": "Mg₂Au on 6H-SiC(000-1)", "semiconductor": "6H-SiC", "semiconductor_face": "(000-1)", "contact": "Mg2Au", "contact_structure": "relaxed from COD 1510233", "contact_space_group": "Pnma", "spin": "none, so any magnetic order is left out", "terminating_element": null, "segregated_element": null, "method": "Periodic cells of alternating semiconductor and contact, each with two interfaces and its own orientation of the contact, which takes the strain. The learned potential PET-MAD chose each cell's endings and arrangement. Our DFT code then relaxed all but the semiconductor's middle in r²SCAN (PAW, 480 eV). A barrier joins r²SCAN's Fermi level to the bulk's HSE06 band edges through the electrostatic potential in that middle, with spin–orbit coupling in the valence edge. It is the named face's, and the interface energy is the mean of that face's and the opposite one's. The interface energy is against the bulk semiconductor and the strained contact, whose strain energy is the learned potential's, at the chemical potentials given, which are in the middle of any range that is left free, and against the pure element for any added atoms. That with no reservoir has each cell at the potentials that favour it least, of those that the two crystals allow. A relaxation has settled once its forces are under 0.12 eV/Å and the next step promises under 0.03 eV, or once they are under 0.35 eV/Å and two steps have gained under 0.03 eV.", "check_against_measurements": {"summary": "This method failed its comparison with measurements on such contacts. Against 8 published barriers of cleanly laid or reacted contacts on bare 6H-SiC, it was 0.39 eV off (root mean square), and 0.18 eV too high on average. Seven more, on oxygen-covered 3C-SiC, were 0.71 eV too low. Over all 15, the difference between two contacts was 0.51 eV off, which is worse than the 0.41 eV of predicting none, and had the right sign in only 12 of 23 pairs that differ by 0.2 eV or more. Most compounds, and interface energies, are unchecked. The calculated gaps are 0.11 to 0.14 eV under the measured ones in Hara's thesis (Kyoto University). So these values are this method's, and aren't known to be a real contact's.", "properties": {}}, "notes": ["with one cell, the barrier is that of the arrangement found, and another search could give a different one", "on this polar face the barrier is rough, as the potential's slope in the semiconductor's middle is followed in a straight line to the face", "every interface is clean and at 0 K; the search lets the outer 3 to 4 Å of each crystal mix, which for a reactive metal can take up most or all of the contact, as that may be only 11 Å thick", "the search is short and can miss the lowest arrangement, and the barriers have no image lowering or band bending", "the k-mesh is shifted to leave out the zone's centre, so states at a band's very edge aren't sampled; a negative barrier means that the Fermi level lies in the band, and its size is rough", "VASP supplied the band edges' small steps from the k-mesh to the true extrema, and the spin–orbit shift", "the search could add or remove outer atoms, so the element that meets the contact needn't be the one that usually ends this face"], "electron_barrier_eV": 0.63, "hole_barrier_eV": 2.28, "hse06_band_gap_eV": 2.91, "interface_energy_J_per_m2": 1.59, "interface_energy_with_no_reservoir_J_per_m2": 1.71, "values_are": "means over the cells", "cells_without_a_result": 0, "barrier_standard_error_eV": 0.27, "barrier_standard_error_is": "from the 0.27 eV by which such a contact's cells usually scatter", "chemical_potentials_against_the_elements_eV": {"Si": -0.36, "C": -0.36, "Mg": -0.39, "Au": -0.78}, "cells": [{"contact_face": "(100)", "contact_strains_percent": [3.4, -4.8], "area_angstrom2": 73.8, "formula": "C81Au20Mg43Si81", "electron_barrier_eV": 0.63, "hole_barrier_eV": 2.28, "interface_energy_J_per_m2": 1.59, "rough_electron_barrier_at_the_opposite_face_eV": 0.95, "k_mesh": [4, 4, 1], "largest_force_eV_per_angstrom": 0.092, "relaxation_settled": true, "thickest_mixed_layer_angstrom": 0.0, "contact_atoms": 63, "contact_atoms_over_3.6_angstrom_from_the_semiconductors": 45, "structure_from_the_learned_potential": {"lattice_angstrom": [[9.23, 0.0, 0.0], [4.615, 7.993, 0.0], [0.033, -2.389, 38.597]], "species": ["Mg", "Mg", "Mg", "Mg", "Mg", "Mg", "Au", "Mg", "Mg", "Mg", "Mg", "Au", "Au", "Au", "Si", "Si", "Si", "Si", "Si", "Si", "Si", "Si", "Si", "C", "C", "C", "C", "C", "C", "C", "C", "C", "Si", "Si", "Si", "Si", "Si", "Si", "Si", "Si", "Si", "C", "C", "C", "C", "C", "C", "C", "C", "C", "Si", "Si", "Si", "Si", "Si", "Si", "Si", "Si", "Si", "C", "C", "C", "C", "C", "C", "C", "C", "C", "Si", "Si", "Si", "Si", "Si", "Si", "Si", "Si", "Si", "C", "C", "C", "C", "C", "C", "C", "C", "C", "Si", "Si", "Si", "Si", "Si", "Si", "Si", "Si", "Si", "C", "C", "C", "C", "C", "C", "C", "C", "C", "Si", "Si", "Si", "Si", "Si", "Si", "Si", "Si", "Si", "C", "C", "C", "C", "C", "C", "C", "C", "C", "Si", "Si", "Si", "Si", "Si", "Si", "Si", "Si", "Si", "C", "C", "C", "C", "C", "C", "C", "C", "C", "Si", "Si", "Si", "Si", "Si", "Si", "Si", "Si", "Si", "C", "C", "C", "C", "C", "C", "C", "C", "C", "Si", "Si", "Si", "Si", "Si", "Si", "Si", "Si", "Si", "C", "C", "C", "C", "C", "C", "C", "C", "C", "Mg", "Mg", "Mg", "Mg", "Mg", "Mg", "Mg", "Mg", "Mg", "Au", "Au", "Au", "Au", "Mg", "Mg", "Mg", "Mg", "Mg", "Mg", "Mg", "Mg", "Au", "Au", "Au", "Au", "Mg", "Mg", "Mg", "Mg", "Mg", "Mg", "Mg", "Mg", "Au", "Au", "Au", "Au", "Mg", "Mg", "Mg", "Mg", "Mg", "Mg", "Mg", "Mg", "Au", "Au", "Au", "Au"], "cartesian_positions_angstrom": [[11.48, 5.8, -15.472], [6.909, 5.793, -15.513], [6.952, 3.096, -14.187], [2.199, 3.074, -14.208], [4.596, 7.192, -14.167], [9.18, 7.113, -13.967], [9.199, 1.787, -13.126], [4.554, 4.452, -13.032], [9.197, 4.412, -12.794], [2.242, 0.484, -12.766], [6.92, 0.482, -12.803], [4.581, 1.816, -12.632], [11.51, 5.787, -12.625], [6.85, 5.769, -12.65], [9.228, 1.778, -10.552], [10.812, 4.498, -10.408], [7.643, 4.498, -10.413], [6.078, 1.792, -10.414], [3.149, 1.796, -10.406], [12.279, 7.04, -10.412], [6.177, 7.034, -10.414], [4.62, 4.441, -10.369], [9.235, 7.109, -10.301], [7.68, 0.887, -9.881], [1.549, 0.884, -9.885], [9.228, 3.564, -9.878], [6.157, 3.552, -9.76], [3.074, 3.558, -9.759], [4.612, 6.222, -9.763], [4.614, 0.883, -9.674], [10.761, 6.223, -9.67], [7.703, 6.226, -9.682], [9.227, 3.56, -7.922], [7.688, 0.888, -7.926], [1.54, 0.89, -7.927], [3.075, 3.555, -7.865], [6.155, 3.558, -7.867], [4.615, 6.221, -7.868], [4.612, 0.882, -7.814], [10.766, 6.224, -7.812], [7.694, 6.221, -7.82], [10.757, 2.662, -7.289], [7.698, 2.659, -7.289], [9.23, 0.014, -7.289], [4.617, 2.667, -7.25], [3.08, 5.331, -7.242], [6.166, 0.012, -7.231], [6.15, 5.333, -7.237], [3.059, 0.007, -7.234], [9.23, 5.32, -7.238], [0.003, 0.005, -5.369], [1.533, 2.664, -5.368], [3.081, 5.324, -5.344], [3.069, 0.009, -5.34], [4.616, 2.673, -5.35], [6.15, 5.328, -5.339], [6.164, 0.008, -5.339], [7.699, 2.661, -5.369], [9.233, 5.318, -5.344], [7.702, 0.891, -4.725], [9.229, 3.546, -4.724], [10.77, 6.219, -4.722], [1.531, 0.895, -4.726], [3.071, 3.546, -4.724], [4.612, 6.224, -4.725], [4.616, 0.894, -4.721], [6.162, 3.547, -4.725], [7.696, 6.219, -4.723], [7.692, 0.888, -2.831], [9.23, 3.553, -2.831], [10.768, 6.217, -2.831], [1.538, 0.888, -2.831], [3.077, 3.553, -2.831], [4.615, 6.217, -2.831], [4.615, 0.888, -2.831], [6.153, 3.553, -2.831], [7.692, 6.217, -2.831], [6.153, 1.776, -2.204], [7.692, 4.441, -2.204], [9.23, 7.105, -2.204], [9.23, 1.776, -2.204], [10.768, 4.441, -2.204], [12.307, 7.105, -2.204], [3.077, 1.776, -2.204], [4.615, 4.441, -2.204], [6.153, 7.105, -2.204], [6.153, 1.776, -0.317], [7.692, 4.441, -0.317], [9.23, 7.105, -0.317], [9.23, 1.776, -0.317], [10.768, 4.441, -0.317], [12.307, 7.105, -0.317], [3.077, 1.776, -0.317], [4.615, 4.441, -0.317], [6.153, 7.105, -0.317], [0.0, 0.0, 0.307], [1.538, 2.664, 0.307], [3.077, 5.329, 0.307], [3.077, 0.0, 0.307], [4.615, 2.664, 0.307], [6.153, 5.329, 0.307], [6.153, 0.0, 0.307], [7.692, 2.664, 0.307], [9.23, 5.329, 0.307], [0.0, 0.0, 2.2], [1.538, 2.664, 2.2], [3.077, 5.329, 2.2], [3.077, 0.0, 2.2], [4.615, 2.664, 2.2], [6.153, 5.329, 2.2], [6.153, 0.0, 2.2], [7.692, 2.664, 2.2], [9.23, 5.329, 2.2], [6.153, 1.776, 2.831], [7.692, 4.441, 2.831], [9.23, 7.105, 2.831], [9.23, 1.776, 2.831], [10.768, 4.441, 2.831], [12.307, 7.105, 2.831], [3.077, 1.776, 2.831], [4.615, 4.441, 2.831], [6.153, 7.105, 2.831], [6.151, 1.773, 4.716], [7.692, 4.434, 4.717], [9.228, 7.106, 4.715], [9.228, 1.775, 4.716], [10.771, 4.44, 4.717], [12.307, 7.101, 4.716], [3.081, 1.77, 4.716], [4.612, 4.44, 4.717], [6.155, 7.103, 4.716], [7.69, 0.884, 5.344], [9.233, 3.551, 5.349], [10.765, 6.217, 5.346], [1.538, 0.887, 5.343], [3.076, 3.545, 5.345], [4.617, 6.217, 5.348], [4.617, 0.884, 5.359], [6.15, 3.549, 5.344], [7.693, 6.211, 5.347], [7.685, 6.209, 7.223], [10.773, 6.208, 7.222], [4.616, 0.894, 7.236], [1.532, 0.886, 7.222], [7.696, 0.888, 7.222], [9.23, 3.537, 7.227], [4.616, 6.215, 7.227], [6.158, 3.543, 7.224], [3.071, 3.548, 7.226], [9.228, 5.319, 7.847], [3.072, -0.004, 7.85], [10.774, 7.987, 7.85], [9.228, -0.002, 7.875], [6.15, 5.318, 7.86], [3.081, 5.323, 7.861], [10.768, 2.654, 7.875], [7.694, 2.656, 7.878], [4.613, 2.674, 7.863], [9.233, 5.32, 9.716], [3.086, 0.002, 9.725], [6.143, 0.007, 9.725], [9.234, 0.012, 9.756], [6.137, 5.313, 9.739], [3.095, 5.307, 9.74], [10.763, 2.646, 9.763], [7.698, 2.641, 9.764], [4.619, 2.671, 9.754], [7.694, 6.207, 10.416], [9.228, 3.553, 10.438], [10.77, 6.212, 10.415], [4.612, 0.887, 10.421], [1.557, 0.879, 10.445], [7.679, 0.873, 10.444], [4.614, 6.21, 10.417], [3.079, 3.543, 10.424], [6.157, 3.549, 10.424], [9.231, 7.057, 11.936], [6.159, 7.122, 11.926], [12.301, 7.124, 11.929], [7.695, 4.416, 11.937], [10.766, 4.418, 11.936], [6.115, 1.753, 12.074], [3.116, 1.753, 12.078], [4.614, 4.504, 12.294], [9.231, 1.727, 12.396], [4.619, 7.232, 14.073], [4.624, 0.349, 14.163], [6.663, 3.449, 14.129], [2.566, 3.451, 14.128], [7.302, 6.158, 14.573], [11.165, 6.16, 14.574], [7.284, 1.026, 15.096], [1.957, 1.025, 15.098], [9.231, 3.721, 15.006], [4.619, 4.751, 15.409], [4.614, 7.364, 16.783], [9.228, 7.424, 16.829], [9.231, 2.024, 17.15], [4.618, 2.12, 16.414], [6.928, 6.053, 17.283], [11.53, 6.054, 17.283], [6.878, 3.386, 17.068], [2.353, 3.387, 17.059], [7.032, 0.646, 18.364], [2.193, 0.645, 18.369], [9.227, 4.746, 18.46], [4.615, 4.89, 18.477], [9.225, 2.07, 20.119], [4.614, 2.079, 19.209], [4.615, 7.414, 19.714], [9.226, 7.45, 19.808], [6.876, 3.394, 19.921], [2.346, 3.393, 19.904], [6.916, 6.082, 20.192], [11.539, 6.082, 20.17], [6.627, 0.893, 21.346], [2.596, 0.91, 21.346], [9.238, 4.726, 21.55], [4.599, 4.412, 21.402], [4.616, 7.398, 22.464], [9.232, 7.365, 23.099], [9.232, 2.047, 22.939], [4.609, 2.058, 22.911], [6.907, 6.071, 22.975], [11.558, 6.073, 22.951]]}, "structure_relaxed_in_r2scan": {"lattice_angstrom": [[9.23, 0.0, 0.0], [4.615, 7.993, 0.0], [-0.025, -2.365, 38.55]], "species": ["Mg", "Mg", "Mg", "Mg", "Mg", "Mg", "Au", "Mg", "Mg", "Mg", "Mg", "Au", "Au", "Au", "Si", "Si", "Si", "Si", "Si", "Si", "Si", "Si", "Si", "C", "C", "C", "C", "C", "C", "C", "C", "C", "Si", "Si", "Si", "Si", "Si", "Si", "Si", "Si", "Si", "C", "C", "C", "C", "C", "C", "C", "C", "C", "Si", "Si", "Si", "Si", "Si", "Si", "Si", "Si", "Si", "C", "C", "C", "C", "C", "C", "C", "C", "C", "Si", "Si", "Si", "Si", "Si", "Si", "Si", "Si", "Si", "C", "C", "C", "C", "C", "C", "C", "C", "C", "Si", "Si", "Si", "Si", "Si", "Si", "Si", "Si", "Si", "C", "C", "C", "C", "C", "C", "C", "C", "C", "Si", "Si", "Si", "Si", "Si", "Si", "Si", "Si", "Si", "C", "C", "C", "C", "C", "C", "C", "C", "C", "Si", "Si", "Si", "Si", "Si", "Si", "Si", "Si", "Si", "C", "C", "C", "C", "C", "C", "C", "C", "C", "Si", "Si", "Si", "Si", "Si", "Si", "Si", "Si", "Si", "C", "C", "C", "C", "C", "C", "C", "C", "C", "Si", "Si", "Si", "Si", "Si", "Si", "Si", "Si", "Si", "C", "C", "C", "C", "C", "C", "C", "C", "C", "Mg", "Mg", "Mg", "Mg", "Mg", "Mg", "Mg", "Mg", "Mg", "Au", "Au", "Au", "Au", "Mg", "Mg", "Mg", "Mg", "Mg", "Mg", "Mg", "Mg", "Au", "Au", "Au", "Au", "Mg", "Mg", "Mg", "Mg", "Mg", "Mg", "Mg", "Mg", "Au", "Au", "Au", "Au", "Mg", "Mg", "Mg", "Mg", "Mg", "Mg", "Mg", "Mg", "Au", "Au", "Au", "Au"], "cartesian_positions_angstrom": [[11.525, 5.822, -15.449], [6.976, 5.821, -15.518], [6.962, 3.115, -14.153], [2.258, 3.087, -14.163], [4.635, 7.18, -14.138], [9.22, 7.143, -13.876], [9.222, 1.798, -13.129], [4.578, 4.458, -12.927], [9.224, 4.41, -12.77], [2.25, 0.498, -12.727], [6.97, 0.495, -12.723], [4.603, 1.794, -12.598], [11.506, 5.8, -12.584], [6.898, 5.787, -12.599], [9.22, 1.775, -10.575], [10.82, 4.502, -10.404], [7.631, 4.493, -10.411], [6.074, 1.791, -10.406], [3.154, 1.796, -10.403], [12.277, 7.034, -10.404], [6.167, 7.027, -10.406], [4.614, 4.441, -10.383], [9.228, 7.103, -10.309], [7.682, 0.886, -9.87], [1.544, 0.882, -9.891], [9.227, 3.565, -9.89], [6.153, 3.55, -9.75], [3.069, 3.552, -9.752], [4.609, 6.221, -9.747], [4.612, 0.871, -9.669], [10.751, 6.225, -9.663], [7.699, 6.222, -9.676], [9.226, 3.555, -7.929], [7.689, 0.888, -7.925], [1.537, 0.886, -7.93], [3.071, 3.551, -7.87], [6.153, 3.551, -7.87], [4.611, 6.219, -7.868], [4.612, 0.882, -7.814], [10.761, 6.22, -7.81], [7.692, 6.218, -7.817], [10.755, 2.658, -7.28], [7.698, 2.66, -7.277], [9.228, 0.01, -7.276], [4.612, 2.669, -7.235], [3.078, 5.325, -7.233], [6.165, 0.008, -7.226], [6.146, 5.326, -7.234], [3.06, 0.006, -7.23], [9.226, 5.313, -7.228], [-0.002, 0.006, -5.366], [1.53, 2.66, -5.367], [3.078, 5.326, -5.345], [3.066, 0.004, -5.342], [4.613, 2.668, -5.347], [6.148, 5.326, -5.346], [6.16, 0.005, -5.341], [7.696, 2.661, -5.366], [9.227, 5.319, -5.342], [7.695, 0.891, -4.72], [9.228, 3.547, -4.72], [10.767, 6.216, -4.717], [1.532, 0.891, -4.721], [3.07, 3.549, -4.721], [4.613, 6.222, -4.721], [4.613, 0.888, -4.718], [6.156, 3.549, -4.721], [7.689, 6.216, -4.717], [7.692, 0.888, -2.831], [9.23, 3.553, -2.831], [10.768, 6.217, -2.831], [1.538, 0.888, -2.831], [3.077, 3.553, -2.831], [4.615, 6.217, -2.831], [4.615, 0.888, -2.831], [6.153, 3.553, -2.831], [7.692, 6.217, -2.831], [6.153, 1.776, -2.204], [7.692, 4.441, -2.204], [9.23, 7.105, -2.204], [9.23, 1.776, -2.204], [10.768, 4.441, -2.204], [12.307, 7.105, -2.204], [3.077, 1.776, -2.204], [4.615, 4.441, -2.204], [6.153, 7.105, -2.204], [6.153, 1.776, -0.317], [7.692, 4.441, -0.317], [9.23, 7.105, -0.317], [9.23, 1.776, -0.317], [10.768, 4.441, -0.317], [12.307, 7.105, -0.317], [3.077, 1.776, -0.317], [4.615, 4.441, -0.317], [6.153, 7.105, -0.317], [0.0, 0.0, 0.307], [1.538, 2.664, 0.307], [3.077, 5.329, 0.307], [3.077, 0.0, 0.307], [4.615, 2.664, 0.307], [6.153, 5.329, 0.307], [6.153, 0.0, 0.307], [7.692, 2.664, 0.307], [9.23, 5.329, 0.307], [0.0, 0.0, 2.2], [1.538, 2.664, 2.2], [3.077, 5.329, 2.2], [3.077, 0.0, 2.2], [4.615, 2.664, 2.2], [6.153, 5.329, 2.2], [6.153, 0.0, 2.2], [7.692, 2.664, 2.2], [9.23, 5.329, 2.2], [6.153, 1.776, 2.831], [7.692, 4.441, 2.831], [9.23, 7.105, 2.831], [9.23, 1.776, 2.831], [10.768, 4.441, 2.831], [12.307, 7.105, 2.831], [3.077, 1.776, 2.831], [4.615, 4.441, 2.831], [6.153, 7.105, 2.831], [6.155, 1.77, 4.717], [7.693, 4.434, 4.717], [9.231, 7.099, 4.716], [9.231, 1.77, 4.716], [10.77, 4.434, 4.717], [12.308, 7.099, 4.716], [3.078, 1.77, 4.717], [4.616, 4.434, 4.719], [6.154, 7.099, 4.716], [7.694, 0.88, 5.348], [9.232, 3.544, 5.348], [10.77, 6.21, 5.345], [1.539, 0.88, 5.348], [3.076, 3.545, 5.349], [4.616, 6.211, 5.349], [4.616, 0.88, 5.346], [6.156, 3.545, 5.348], [7.693, 6.21, 5.346], [7.692, 6.204, 7.229], [10.774, 6.204, 7.228], [4.618, 0.879, 7.231], [1.539, 0.875, 7.233], [7.697, 0.875, 7.232], [9.233, 3.532, 7.234], [4.618, 6.204, 7.235], [6.157, 3.536, 7.235], [3.079, 3.536, 7.235], [9.234, 5.313, 7.852], [3.078, -0.015, 7.856], [10.773, 7.978, 7.855], [9.233, -0.013, 7.872], [6.156, 5.315, 7.857], [3.079, 5.315, 7.858], [10.769, 2.645, 7.869], [7.698, 2.644, 7.868], [4.618, 2.652, 7.856], [9.235, 5.3, 9.73], [3.085, -0.012, 9.741], [6.154, -0.01, 9.739], [9.236, -0.014, 9.765], [6.145, 5.292, 9.745], [3.094, 5.292, 9.746], [10.773, 2.629, 9.766], [7.697, 2.629, 9.763], [4.62, 2.653, 9.749], [7.696, 6.191, 10.415], [9.235, 3.53, 10.428], [10.776, 6.193, 10.417], [4.622, 0.873, 10.401], [1.552, 0.86, 10.452], [7.689, 0.86, 10.451], [4.62, 6.186, 10.427], [3.084, 3.528, 10.41], [6.159, 3.526, 10.405], [9.23, 7.016, 11.964], [6.164, 7.086, 11.979], [12.307, 7.086, 11.967], [7.701, 4.368, 11.959], [10.76, 4.361, 11.97], [6.118, 1.721, 12.099], [3.113, 1.715, 12.102], [4.619, 4.435, 12.251], [9.238, 1.657, 12.317], [4.604, 7.384, 14.11], [4.569, 0.334, 14.162], [6.574, 3.482, 14.137], [2.635, 3.442, 14.146], [7.379, 6.125, 14.638], [11.031, 6.116, 14.623], [7.17, 1.026, 15.142], [2.026, 1.021, 15.149], [9.22, 3.532, 14.83], [4.595, 4.888, 15.381], [4.621, 7.468, 16.834], [9.227, 7.559, 16.884], [9.22, 2.126, 17.16], [4.619, 2.225, 16.328], [6.92, 6.163, 17.323], [11.548, 6.174, 17.293], [6.886, 3.501, 17.011], [2.341, 3.495, 17.006], [7.052, 0.747, 18.391], [2.139, 0.738, 18.419], [9.221, 4.823, 18.426], [4.607, 4.967, 18.479], [9.21, 2.124, 20.129], [4.595, 2.136, 19.103], [4.576, 7.458, 19.765], [9.206, 7.515, 19.828], [6.849, 3.442, 19.91], [2.331, 3.443, 19.883], [6.898, 6.142, 20.223], [11.509, 6.131, 20.209], [6.586, 0.975, 21.337], [2.645, 1.018, 21.346], [9.235, 4.759, 21.549], [4.579, 4.386, 21.38], [4.622, 7.441, 22.497], [9.228, 7.402, 23.028], [9.235, 2.093, 22.963], [4.624, 2.111, 23.032], [6.914, 6.11, 23.014], [11.564, 6.114, 23.036]]}}], "notes_on_the_results": {"notes": ["the search could add or remove atoms at the chemical potentials given, as if from a reservoir, and the interface energy includes what that gained; had the two crystals been their only source, with pure elements left over, the same cells would give 1.71 J/m², or less if those elements reacted in turn"]}, "run_times": ["structure search with the learned potential PET-MAD (225 atoms): 984 s on 16 vCPUs (AMD EPYC).", "r²SCAN relaxation in our DFT code (225 atoms): 259 s on 16 vCPUs (Intel Xeon).", "r²SCAN single point in our DFT code (225 atoms): 2,042 s on 16 vCPUs (Intel Xeon)."]}